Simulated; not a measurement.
{"formula": "ScMnZn11", "space_group": "C2/m", "property": "relaxed structure and formation energy", "method": {"name": "r²SCAN", "program": "dft", "known_error": "On magnetic metals in our tests, it missed measured formation enthalpies by 0.08 eV per atom and volumes by 2% on average. Its competing phases and elements may have used any of our builds. Put on one zero, their energies agreed within 0.13 meV per atom in nine of ten, but about one magnetic run in fifty ended in another state."}, "notes": ["A learned potential took the relaxation's first steps, and DFT finished it. No distortion of lower symmetry was looked for, except any that an order of spins or orbitals brings, so the crystal may be unstable against one.", "The hull is built from a list of measured and predicted phases of these elements, in the same method. Most of those were relaxed by a learned potential and then loosely by DFT, which in a few left the potential's cell as it was.", "In our tests the cohesive energies of 22 transition metals missed by 0.4 eV per atom on average, and a compound carries its elements' errors in proportion.", "The states at the Fermi level are averaged over about 0.1 eV.", "A label such as Zn1 counts that element's sites, in the structure's order.", "The formation energy is relative to hcp Sc (ferromagnetic in r²SCAN, unlike the real metal; the moments lower that metal by about 40 meV per Sc atom), antiferromagnetic δ-Mn (lower in r²SCAN than its usual form) and hcp Zn.", "Our list of phases has no other structure of this formula, so none was compared.", "r²SCAN can give a metal moments that are too large, or that the real one lacks, and can choose the wrong order."], "caution": "Some of these results are doubtful; see the notes after them.", "structure": {"cell": {"a": 5.09, "b": 12.307, "c": 6.63, "beta": 111.85}, "sites": [["Sc", "2a", 0, 0, 0], ["Mn", "2c", 0, 0, 0.5], ["Zn", "2d", 0, 0.5, 0.5], ["Zn", "4e", 0.25, 0.25, 0], ["Zn", "8j", 0.1087, 0.3924, 0.214], ["Zn", "8j", 0.1653, 0.1746, 0.3507]], "relaxed_in": "r²SCAN", "before_relaxation": {"source": "a calculated one from the Alexandria database", "space_group": "C2/m", "cell": {"a": 5.221, "b": 12.381, "c": 6.692, "beta": 112.34}, "sites": [["Sc", "2a", 0, 0, 0], ["Mn", "2c", 0, 0, 0.5], ["Zn", "2d", 0, 0.5, 0.5], ["Zn", "4e", 0.25, 0.25, 0], ["Zn", "8j", 0.112, 0.3927, 0.2153], ["Zn", "8j", 0.1643, 0.1723, 0.3499]]}}, "values": {"formation_energy_eV_per_atom": -0.159, "energy_above_hull_meV_per_atom": 24, "cohesive_energy_eV_per_atom": 1.96, "band_gap_eV": 0.0, "states_at_fermi_level_per_eV_per_atom": 0.23, "unenhanced_sommerfeld_coefficient_mJ_per_K2_per_mol_of_atoms": 0.55, "density_g_per_cm3": 7.06, "volume_Å3_per_atom": 14.83, "magnetic_order": "antiferromagnetic", "kind_of_order_is_decided_in_this_method": true, "net_moment_μB_per_formula_unit": 0.0, "dimensions_of_bonding": 3, "is_polar": false, "nearest_neighbours_Å": {"Zn–Zn": 2.52, "Mn–Zn": 2.55, "Sc–Zn": 3.05}, "neighbours": {"Sc": "18 Zn at 3.05 to 3.34 Å and 2 Mn at 3.32 Å", "Mn": "10 Zn (6 at 2.55 and 4 at 2.63 Å) and 2 Sc at 3.32 Å [icosahedron]", "Zn1": "8 Zn (4 at 2.54 and 4 at 2.69 Å), 2 Mn at 2.55 Å and 2 Sc at 3.34 Å [icosahedron]", "Zn2": "10 Zn at 2.52 to 2.68 Å and 2 Sc at 3.33 Å [icosahedron]", "Zn3": "9 Zn at 2.52 to 2.85 Å, 1 Mn at 2.55 Å and 2 Sc at 3.14 and 3.18 Å [distorted icosahedron]", "Zn4": "12 Zn at 2.62 to 3.24 Å, 1 Mn at 2.63 Å and 1 Sc at 3.05 Å"}, "lowest_mixture_of_other_formulas": [{"formula": "Sc2Zn17", "space_group": "R-3m", "share_of_atoms": 0.731, "formation_energy_eV_per_atom": -0.212, "structure_is_by_analogy": true}, {"formula": "MnZn3", "space_group": "Pm-3m", "share_of_atoms": 0.154, "formation_energy_eV_per_atom": -0.101, "structure_is_from": "the Materials Project"}, {"formula": "MnZn2", "space_group": "P6_3/mmc", "share_of_atoms": 0.115, "formation_energy_eV_per_atom": -0.105, "structure_is_by_analogy": true}], "energy_above_that_mixture_meV_per_atom": 24}, "notes_on_the_results": {"notes": ["A non-collinear magnetic order, of which none was calculated, is likely to be lower."]}, "run_times": {"relaxation_and_ground_state": ["The learned potential PET-OMat, first guess at the structure, which DFT may not use (13 atoms): 7 s on 4 vCPUs (Intel Xeon).", "r²SCAN single point (13 atoms, 48 k-points, spin-polarised): 19 s on 4 vCPUs (AMD EPYC).", "r²SCAN single point, 11 runs (spin-polarised): from 12 s (13 atoms, 240 k-points, light settings) to 1.9 min (26 atoms, 280 k-points) on 16 vCPUs (AMD EPYC), summing to 6.4 min.", "r²SCAN relaxation, 3 runs (spin-polarised): from 33 s (13 atoms, 240 k-points, 6 steps) to 2.8 min (26 atoms, 280 k-points, 4 steps) on 16 vCPUs (AMD EPYC), summing to 4.8 min.", "r²SCAN single point with band energies (26 atoms, 280 k-points, bands at 364 k-points, spin-polarised): 3.4 min on 16 vCPUs (AMD EPYC).", "Together these used 3.9 vCPU-hours."]}}